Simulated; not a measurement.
{"formula": "NaLaScNbO6", "space_group": "C2/m", "property": "relaxed structure and formation energy", "method": {"name": "r²SCAN", "program": "dft", "known_error": "On oxides and halides in our tests, it missed measured formation enthalpies by 0.07 eV per atom and volumes by 1% on average. Its competing phases and elements may have used any of our builds. Put on one zero, their energies agreed within 0.13 meV per atom in nine of ten, but about one magnetic run in fifty ended in another state."}, "notes": ["A learned potential took the relaxation's first steps, and DFT finished it. No distortion of lower symmetry was looked for, except any that an order of spins or orbitals brings, so the crystal may be unstable against one.", "The hull is built from a list of measured and predicted phases of these elements, in the same method. Most of those were relaxed by a learned potential and then loosely by DFT, which in a few left the potential's cell as it was.", "In our tests the cohesive energies of 22 transition metals missed by 0.4 eV per atom on average, and a compound carries its elements' errors in proportion.", "A label such as O1 counts that element's sites, in the structure's order.", "Our list of phases has no other structure of this formula, so none was compared.", "The relaxed crystal is itself among the listed phases, one from the Materials Project.", "In a wide-gap oxide of Ti, V, Nb, Ta, Mo or W, the gap in r²SCAN is typically 0 to 15% below the measured edge of absorption, by our tests."], "values": {"formation_energy_eV_per_atom": -3.313, "energy_above_hull_meV_per_atom": 0, "cohesive_energy_eV_per_atom": 6.56, "band_gap_eV": 3.57, "gap_is_direct": false, "least_direct_gap_eV": 3.6, "density_g_per_cm3": 5.15, "volume_Å3_per_atom": 12.75, "magnetic_order": "none", "dimensions_of_bonding": 3, "is_polar": false, "nearest_neighbours_Å": {"Nb–O": 1.88, "Sc–O": 2.08, "La–O": 2.47, "Na–O": 2.53}, "neighbours": {"Na": "10 O (4 at 2.53 to 2.56 and 6 at 2.97 to 3.15 Å) [2 more O at 3.25 Å]", "La": "10 O (8 at 2.47 to 2.69 and 2 at 3.10 Å) [2 more O at 3.20 Å]", "Sc": "6 O at 2.08 to 2.12 Å [ScO₆ octahedron, angles 83 to 97°]", "Nb": "6 O at 1.88 to 2.17 Å [NbO₆ octahedron, uneven bonds, angles 81 to 99°]", "O1": "1 Nb at 1.93 Å, 1 Sc at 2.09 Å (Nb–O–Sc 163°), 2 Na at 2.56 Å and 2 La at 3.10 Å", "O2 and O4": "1 Sc at 2.10 to 2.12 Å, 1 Nb at 2.05 to 2.17 Å (Sc–O–Nb 146 to 154°) and 2 La at 2.47 to 2.52 Å", "O3": "1 Nb at 1.88 Å, 1 Sc at 2.08 Å (Nb–O–Sc 153°) and 4 Na (2 at 2.53 and 2 at 3.15 Å)", "O5": "1 Nb at 1.98 Å, 1 Sc at 2.08 Å (Nb–O–Sc 164°), 2 La at 2.67 and 2.69 Å and 2 Na at 2.97 and 2.98 Å"}, "shortest_distances_of_other_pairs_Å": {"Na–Nb": 3.37, "Na–Sc": 3.43, "La–Sc": 3.47, "La–Nb": 3.51, "Sc–Nb": 3.85, "La–La": 3.94, "Na–Na": 3.96}, "lowest_mixture_of_other_formulas": [{"formula": "LaNbO4", "space_group": "C2/c", "share_of_atoms": 0.4, "formation_energy_eV_per_atom": -3.424, "structure_is_from": "the Materials Project"}, {"formula": "Na3NbO4", "space_group": "C2/m", "share_of_atoms": 0.267, "formation_energy_eV_per_atom": -2.438, "structure_is_from": "the Materials Project"}, {"formula": "Sc2O3", "space_group": "Ia-3", "share_of_atoms": 0.167, "formation_energy_eV_per_atom": -3.857, "structure_is_from": "the Materials Project"}, {"formula": "LaScO3", "space_group": "Pnma", "share_of_atoms": 0.167, "formation_energy_eV_per_atom": -3.833, "structure_is_from": "the Materials Project"}], "energy_above_that_mixture_meV_per_atom": -11}, "structure": {"cell": {"a": 7.925, "b": 8.019, "c": 8.026, "beta": 90.11}, "sites": [["Na", "4g", 0, 0.247, 0], ["La", "4h", 0, 0.2455, 0.5], ["Sc", "4i", 0.2517, 0, 0.7553], ["Nb", "4i", 0.2491, 0, 0.2351], ["O", "4i", 0.008, 0, 0.2022], ["O", "4i", 0.1885, 0, 0.4984], ["O", "4i", 0.3086, 0, 0.0083], ["O", "4i", 0.4939, 0, 0.3163], ["O", "8j", 0.2515, 0.2431, 0.2758]], "relaxed_in": "r²SCAN", "before_relaxation": {"source": "a calculated one from the Materials Project", "space_group": "C2/m", "cell": {"a": 8.004, "b": 8.096, "c": 8.13, "beta": 90.39}, "sites": [["Na", "4g", 0, 0.2355, 0], ["La", "4h", 0, 0.2424, 0.5], ["Sc", "4i", 0.2557, 0, 0.7531], ["Nb", "4i", 0.2479, 0, 0.2367], ["O", "4i", 0.0035, 0, 0.2047], ["O", "4i", 0.1853, 0, 0.5002], ["O", "4i", 0.3034, 0, 0.0083], ["O", "4i", 0.4915, 0, 0.3189], ["O", "8j", 0.246, 0.2441, 0.2787]]}}, "notes_on_the_results": {"notes": ["Through its 10 O, Na shares faces with 3 Na, 2 La, 2 Sc and 2 Nb, edges with 1 Na, 2 Sc and 2 Nb, and corners with 4 Na and 6 La. Through its 10 O, La shares faces with 2 Na, 1 La, 2 Sc and 2 Nb, edges with 3 La, 2 Sc and 2 Nb, and corners with 6 Na. Through its 6 O, Sc shares faces with 2 Na and 2 La, edges with 2 Na and 2 La, and corners with 6 Nb. Through its 6 O, Nb shares faces with 2 Na and 2 La, edges with 2 Na and 2 La, and corners with 6 Sc.", "The formation energy is relative to bcc Na, double hcp La, hcp Sc (ferromagnetic in r²SCAN, unlike the real metal; the moments lower that metal by about 40 meV per Sc atom), bcc Nb and O₂ molecules.", "No moments survive from a start with parallel spins.", "The band gap is indirect, from a point near k = (0, 0.8, 0) to the zone-boundary point k = (0, 0, 0.5). The least direct gap lies at the zone-boundary point k = (0, 0, 0.5). Here k is in the reciprocal axes of the conventional cell."]}, "run_times": {"relaxation_and_ground_state": ["r²SCAN single point (20 atoms, 32 k-points, spin-polarised): 24 s on 4 vCPUs (Intel Xeon).", "r²SCAN single point (20 atoms, 150 k-points): 10 s on 16 vCPUs (Intel Xeon).", "r²SCAN relaxation (20 atoms, 32 k-points, 8 steps): 13 s on 16 vCPUs (Intel Xeon).", "r²SCAN single point with band energies, 2 runs (20 atoms, 32 k-points): 10 s (bands at 37 k-points) and 29 s (bands at 92 k-points) on 16 vCPUs (Intel Xeon).", "r²SCAN single point with band energies (20 atoms, 32 k-points, bands at 17 k-points): 22 s on 4 vCPUs (Intel Xeon).", "Together these used 20 vCPU-minutes."]}}